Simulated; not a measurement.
{"formula": "SrScMgPt2", "space_group": "I-4m2", "property": "optical response and colour of a metal", "method": {"name": "r²SCAN", "program": "dft", "known_error": "In our tests on 21 metals, its reflectance near 633 nm missed the measured one by 4 percentage points in the median, but by 19 to 28 in copper, TiN and AuAl₂, and in an earlier test by 38 in VN."}, "notes": ["The spectrum is that of independent particles, without local fields or spin–orbit coupling. The free electrons' damping isn't calculated, but taken as 0.1 eV. The transitions between bands are smeared by 0.1 eV, and their lifetimes, which would smooth peaks and dips, are left out.", "A reflectance is a flat surface's at normal incidence, and the colour is that of its mirror reflection in daylight. They and ε are means over polarisations. The film is free-standing and has that mean ε, and the sunlight is AM1.5G. The sphere is far smaller than the wavelength, and a value for a range is a mean over photon energy. The dip is the lowest clear local minimum from 390 to 750 nm, and its place is only rough.", "The lowest plasmon is taken as the first energy at which ε₁ rises through zero with an ε₂ under 2, or under 5 if that zero is sharp. The strongest peak of energy loss can lie far higher. Over 8 eV ε₁ often grazes zero, so the plasmon can be many eV wide, and another zero could have counted. Its energy hasn't been tested against measurement."], "values": {"unscreened_plasma_energy_of_free_electrons_eV": 3.73, "least_unscreened_plasma_energy_over_polarisations_eV": 3.27, "polarisation_of_plasmon_and_onset": "along c", "lowest_plasmon_eV": 8.16, "interband_onset_eV": null, "reflectance_percent": {"450 nm": 38, "550 nm": 46, "633 nm": 49, "650 nm": 50}, "permittivity_at_633_nm": {"ε1": -1.3, "ε2": 12}, "dip_in_reflectance": {"wavelength_nm": 470, "reflectance_percent": 37}, "interband_ε2": {"0.5 eV": 42, "0.75 eV": 31, "1 eV": 24, "1.25 eV": 19, "1.5 eV": 17, "2 eV": 12, "3 eV": 11, "5 eV": 7.5}, "plasmonic_quality_−ε1/ε2_at_633_nm": 0.11, "colour_CIELAB": {"L*": 72, "a*": 2, "b*": 7, "C*": 7}, "sunlight_absorbed_by_an_opaque_piece_percent": 48, "daylight_through_a_10_nm_film_percent": 37, "width_of_hyperbolic_range_eV": 0.0, "absorption_of_a_small_sphere_in_water_um2_per_um3": {"400 to 700 nm": 20, "700 to 1350 nm": 7.7}, "mean_interband_ε2_from_800_to_2500_nm": 25}, "structure": {"cell": {"a": 4.349, "c": 11.832}, "sites": [["Sr", "2a", 0, 0, 0], ["Sc", "2c", 0, 0.5, 0.25], ["Mg", "2d", 0, 0.5, 0.75], ["Pt", "4e", 0, 0, 0.3861]], "relaxed_in": "r²SCAN", "starting_structure": "a calculated one from the Open Quantum Materials Database"}, "ground_state": {"method": "r²SCAN", "program": "dft", "energy_above_hull_meV_per_atom": 29, "magnetic_order": "none"}, "notes_on_the_results": {"notes": ["The free electrons' plasma energy is 3.73 eV (3.3 across c and 4.5 along c). The plasmon is given for light polarised along c, where the crystal conducts best. That polarisation's ε₁ first rises through zero at 1.75 eV, but with an ε₂ of 13 that is too damped to count as a plasmon. The lowest zero that is sharp, or has little loss, is the plasmon at 8.16 eV.", "For light polarised along c, the ε₂ of the transitions between bands is already over 1 at 0.3 eV, the lowest energy that is looked at, so no onset is given. A clear window, in which it stays under 1 just above the plasmon, is looked for only where the plasmon lies under 5 eV.", "At 633 nm, by axis, ε is −2.9 + 11i across c and 1.8 + 14i along c. Depending on the polarisation, it reflects 50% across c and 45% along c, a contrast of 5 points.", "Between 0.5 and 5 eV, a small sphere of it in water absorbs with its most prominent peak at 4.64 eV, where its cross-section for each volume is 84 μm² per μm³ and ε is −2.6 + 3.6i for the polarisation that absorbs most. The sphere's plasmon needs ε₁ near −3.5 and a small ε₂.", "From 2.54 eV to 4.25 eV, ε₁ is negative for one polarisation and positive for another, and that is the widest of several such stretches. But to count as hyperbolic it has to be larger in size than ε₂ in both, and no such range is 0.05 eV wide. Within that stretch it comes nearest at 4.00 eV, where ε is 2.4 + 8.9i across c and −8.0 + 7.1i along c."]}, "run_times": {"this_property": ["r²SCAN single point with independent-particle optics (5 atoms, 512 k-points, 87 bands, k·p interpolation between the k-points): 52 s on 4 vCPUs (AMD EPYC)."]}}